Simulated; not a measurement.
{"formula": "CaMgSi", "space_group": "Pnma", "property": "Seebeck coefficient against doping and temperature", "of": {"carriers": "electrons"}, "method": {"name": "Boltzmann equation at a constant relaxation time, on r²SCAN's bands with spin–orbit coupling", "program": "The DFT code and BoltzTraP2 26.3.1", "known_error": "In our tests on 18 doped crystals with gaps under 1 eV in r²SCAN, it missed 76 measured coefficients by 24 μV/K in the median, and nine in ten by under 100. Our checks add no k-points between the lines that a note describes, so a value can occasionally be off by several times what they show, above all where many bands cross near an edge, as in a supercell."}, "notes": ["Each mass is that of one parabolic band with as many electrons and the same conductivity or Seebeck coefficient. Those are of the electrons alone, and count the undoped crystal's own among them.", "The values without an axis are for grains of all orientations side by side.", "While one sign of carrier conducts, the coefficient depends on how the relaxation time changes with energy, and not on its length. The second set of values has scattering in proportion to the density of states, which in doped crystals missed measurements by more, nearly always falling short, and sometimes had the wrong sign.", "The highest power factor is sought among the dopings of 10¹⁷ to 10²¹ per cm³ that give the coefficient the carriers' own sign, and leave the Fermi level within 0.5 eV of the gap.", "Doping only moves the Fermi level in the static crystal's bands, which is crude at 10²¹ per cm³. Phonon drag and polarons are left out, and whether the crystal can be so doped or so heated isn't calculated."], "caution": "Some of these results are doubtful; see the notes after them.", "structure": {"cell": {"a": 7.473, "b": 4.426, "c": 8.272}, "sites": [["Ca", "4c", 0.0189, 0.25, 0.1811], ["Mg", "4c", 0.1435, 0.25, 0.5639], ["Si", "4c", 0.271, 0.25, 0.8861]], "relaxed_in": "r²SCAN", "starting_structure": "a measured one from the Crystallography Open Database"}, "values": {"net_doping_per_cm3": [1e+18, 1e+19, 1e+20, 1e+21], "seebeck_coefficient_microvolt_per_K": {"300 K": [-201, -332, -160, -51], "600 K": [-36, -134, -234, -95], "900 K": [-30, -56, -204, -131]}, "seebeck_coefficient_with_scattering_by_density_of_states_microvolt_per_K": {"300 K": [null, -240, -113, -22], "600 K": [123, 89, -134, -49], "900 K": [81, 74, -29, -73]}, "seebeck_coefficient_by_axis_microvolt_per_K": {"a": {"300 K": [null, null, null, -73], "600 K": [null, null, null, -120], "900 K": [89, null, -120, -149]}, "b": {"300 K": [null, null, null, -54], "600 K": [-165, -246, -248, -96], "900 K": [-103, -130, -240, -130]}, "c": {"300 K": [null, null, null, -36], "600 K": [null, -188, -219, -81], "900 K": [null, -83, -205, -121]}}, "conductivity_over_relaxation_time_1e18_per_ohm_m_s": {"300 K": [0.12, 0.57, 5.5, 45], "600 K": [1.4, 1.4, 5.2, 43], "900 K": [4.1, 4.1, 6.1, 41]}, "conductivity_over_relaxation_time_by_axis_1e18_per_ohm_m_s": {"a": {"300 K": [null, null, null, 23], "600 K": [1.4, 1.2, null, 23], "900 K": [3.8, 3.6, 3.6, 22]}, "b": {"300 K": [null, null, null, 68], "600 K": [1.3, 1.6, 7.4, 65], "900 K": [4.6, 4.8, 8.4, 61]}, "c": {"300 K": [null, null, null, 43], "600 K": [1.3, 1.5, 6.1, 41], "900 K": [3.9, 4.0, 6.4, 39]}}, "undoped_seebeck_coefficient_microvolt_per_K": {"300 K": null, "600 K": -24, "900 K": -27}, "undoped_seebeck_coefficient_with_scattering_by_density_of_states_microvolt_per_K": {"300 K": 249, "600 K": 125, "900 K": 81}, "undoped_seebeck_coefficient_by_axis_microvolt_per_K": {"a": {"300 K": null, "600 K": null, "900 K": 91}, "b": {"300 K": null, "600 K": -152, "900 K": -100}, "c": {"300 K": null, "600 K": null, "900 K": null}}, "undoped_conductivity_over_relaxation_time_1e18_per_ohm_m_s": {"300 K": 0.11, "600 K": 1.4, "900 K": 4.1}, "undoped_conductivity_over_relaxation_time_by_axis_1e18_per_ohm_m_s": {"a": {"300 K": 0.15, "600 K": 1.5, "900 K": 3.8}, "b": {"300 K": null, "600 K": 1.3, "900 K": 4.6}, "c": {"300 K": null, "600 K": 1.3, "900 K": 3.9}}, "undoped_carriers_of_each_sign_per_cm3": {"300 K": 8.2e+17, "600 K": 1.2e+19, "900 K": 4.1e+19}, "fermi_level_above_the_conduction_band_bottom_eV": {"300 K": [-0.08, -0.03, 0.05, 0.22], "600 K": [-0.12, -0.1, 0.0, 0.2], "900 K": [-0.14, -0.13, -0.05, 0.18]}, "conductivity_mass_in_electron_masses": {"300 K": [0.5, 0.5, 0.51, 0.63], "600 K": [0.54, 0.54, 0.55, 0.66], "900 K": [0.6, 0.6, 0.61, 0.69]}, "seebeck_mass_in_electron_masses": {"300 K": [1.4, 1.4, 1.4, 1.7], "600 K": [1.5, 1.5, 1.5, 1.7], "900 K": [1.6, 1.6, 1.6, 1.7]}, "highest_power_factor_over_relaxation_time_1e10_W_per_m_K2_s": {"300 K": 15, "600 K": 41, "900 K": 70}, "doping_at_that_power_factor_per_cm3": {"300 K": 2e+20, "600 K": 5e+20, "900 K": 9e+20}, "seebeck_coefficient_at_that_power_factor_microvolt_per_K": {"300 K": -129, "600 K": -130, "900 K": -138}, "gap_of_these_bands_eV": 0.15}, "ground_state": {"method": "r²SCAN", "program": "dft", "energy_above_hull_meV_per_atom": 0, "magnetic_order": "none"}, "notes_on_the_results": {"notes": ["The undoped crystal's own electrons and holes change the coefficient by 10 μV/K or more up to 10¹⁸ per cm³ at 300 K, up to 10²⁰ at 600 K and up to 10²⁰ at 900 K, and the second set's often at heavier doping and lower temperature too. Those values hang on the gap, and on giving electrons and holes the same relaxation time. r²SCAN usually makes a gap too narrow. HSE06 gives these bands a gap of 0.29 eV.", "The bands have a gap of 0.15 eV, against a gap of 0.16 eV without spin–orbit coupling.", "Within 0.3 eV of their bottom, the conduction bands have minima at the zone-boundary point k = (0, 0.5, 0.5) (one valley, shared by 2 bands), at Γ (one valley, 0.02 eV higher) and at a point near k = (0, 0.39, 0) (2 valleys, 0.16 eV higher). Here k is in the reciprocal axes of the conventional cell. Valleys with a barrier of under 15 meV between them count as one. Where two bands cross, the interpolation can make the crossing look like a valley.", "The sums count the calculated bands' states within 1.2 eV of the band edges, with BoltzTraP2's limit on the Fermi function's argument (fd._FD_XMAX) set to 60. For the second set, our script finds the mean squared velocity at each energy in bins of 0.005 meV, on up to eight randomly shifted k-meshes.", "BoltzTraP2 interpolated the bands from 1,318 k-points that symmetry leaves distinct, and misses further points near the edges by about 2 meV. The crystal's lattice planes lie up to 8.3 Å apart, so each k-point near a band edge was put on a line of 12 across the zone, at right angles to those planes. As a check, the sums were repeated with lines of half as many, and with a Fourier series that is smoother from one line to the next, and on a coarser mesh of the interpolated bands, each time with other random shifts. That changes the given tables of Seebeck coefficients and conductivities by 5% or less, with a coefficient's size taken as at least 86 μV/K and at most 500. Any that it changes by over 5%, or doesn't give, is null, as is an axis's coefficient wherever its conductivity is. So is any mass or power factor that rests on one, or itself changes by over 10%, or whose best doping isn't settled.", "The undoped values hang on the gap, and the coefficient above all on the assumption that electrons and holes have the same relaxation time. At 600 and 900 K the two sets disagree even in its sign, so the bands alone don't settle it.", "The remaining notes are on the crystal's structure and ground state.", "Learned potentials relaxed some other structures of this formula and put them higher, and DFT didn't calculate them, so one may still be lower.", "In r²SCAN, a gap as narrow as this crystal's is often half the real one, or less."]}, "run_times": {"this_property": ["r²SCAN+SOC single point with band energies, 8 runs (12 atoms, 72 k-points): from 15 s (bands at 36 k-points) to 4.8 min (bands at 208 k-points) on 16 vCPUs, summing to 16 min.", "BoltzTraP2, band interpolation and Boltzmann transport, 4 runs (12 atoms, 10 bands): from 25 s to 54 s (both of those: 1,318 irreducible k-points) on 4 vCPUs (AMD EPYC), summing to 2.5 min.", "BoltzTraP2, band interpolation and search for valleys (12 atoms, 10 bands, 492 irreducible k-points): 10 s on 4 vCPUs (AMD EPYC).", "Together these used 4.5 vCPU-hours."]}}